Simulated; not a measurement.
{"property": "capture of carriers at a defect's level", "host": "α-quartz SiO₂", "formula": "SiO2", "space_group": "P3_221", "defect": "S on a site of O next to an interstitial O", "symbol": "S_O–O_i", "level": "(-1/-2)", "method": "Every value is calculated by DFT, and not measured, in our plane-wave PAW DFT code. Each is under its method's name: the screened hybrid HSE06; DD-r²SCAN, which is r²SCAN with a share of 1/ε∞ = 0.417 of unscreened exact exchange; the middle-range hybrid HISS; or plain r²SCAN, whose gap is too narrow. The cell has 144 sites, on r²SCAN's lattice, with one mean-value k-point and smooth cutoffs centred on 510 eV (HSE06 and HISS) and 540 eV (DD-r²SCAN and r²SCAN). Each charge's start came from a search of many sites, shapes and spins in r²SCAN and HSE06, on an earlier build. HSE06 relaxed those starts. To find two states that a downhill path joins, one charge's structure is then given the other charge and relaxed. Each method relaxed both states at those spins, and followed each along the line through the minima, with closed shells kept unpolarised. Lower electronic states were searched for at both minima's structures, and not at the other points. The points take a looser SCF tolerance than the default, which moved a test's energy by under 0.2 meV. Where the carrier leaves its orbital on the defect, the difference of the two curves is extended as a straight line. Levels have Kumagai and Oba's correction (Phys. Rev. B 89, 195205), and count from that method's own band edges. The ions beyond the cell are added, as a second vibration that a point charge displaces, to the relaxation energies, Huang–Rhys factors, light, barriers and cross-sections. Cross-sections follow Alkauskas, Yan and Van de Walle (Phys. Rev. B 90, 075202), on each method's anharmonic curves. All take HSE06's electron–phonon coupling with the bands within 26 meV of the edge, uncorrected for the cell's charge, and a point charge's Sommerfeld factor at HSE06's harmonic mean mass. That analysis is by our own code. There is no spin–orbit coupling, dispersion term, vibrational entropy or narrowing of the gap by vibrations.", "lab_check": {"result": "This kind missed most of the marks that were set before it was compared with measurements. Only its levels passed. The figures are HSE06's, mostly for Si, Ge and GaN, and no gate oxide or silicon nitride was checked.", "levels": "Passed in HSE06 and DD-r²SCAN, and missed in the other two. 55 of 57 were found, and missed by 0.13 eV on average (10% of the gap), and by up to 0.67. DD-r²SCAN's missed by 0.13, HISS's by 0.18 and r²SCAN's by 0.28. Differences within a host missed by 0.14 eV, which is 90% of their mean size, though those over 0.2 eV had the right sign in 93% of pairs. The only three in oxides (Ga₂O₃ and ZnO) were all about 0.4 eV too shallow (34 to 71% of their depth). HSE06's gaps of GaN and AlN are 8% too narrow, and the other hybrids' 5 to 16% too wide. Oxides' gaps may be further off.", "relaxation_energies": "Missed. 20 were too large by 0.17 eV on average (53% of the measured mean), as an offset and not a factor, and the other hybrids' were larger still. In GaN about 0.07 eV of that comes from how the measured ones are defined. Changes within a host were good to 28%, and those over 0.1 eV had the right sign in 96% of pairs. Ten phonon energies were 37% too low, largely as they leave out the ions beyond the cell.", "light": "Missed. All 16 energies were too low, by 0.45 eV on average (17%; DD-r²SCAN's missed by 12% and HISS's by 11%) and by up to 1.3 in ZnO, though changes over 0.2 eV within a host all had the right sign. Ten widths in GaN were within 11% on average, but their order was unreliable.", "cross_sections": "Missed badly. 30 of 44 got a value. The 16 that release under three times their relaxation energy were off by a median factor of 10, and by up to 10⁵. The other 14 were off by a median factor of about 6,000, and by up to 10¹⁰ or more, nearly all too low, as were all 7 at attractive centres.", "barriers": "Missed. The cross-sections' own had a value for only 11, which missed by 0.02 eV on average, or as much as their size. Of the 16 classical barriers on the curves, 8 were under 0.1 eV, and the rest were 0.12 to 2.3 eV. So a high barrier or a small cross-section here doesn't show that the real capture is slow."}, "known_error": "A random sample, of 69 levels of 25 defects, was repeated in HSE06 in a cell about twice as large, at one k-point. In gaps over 2 eV the levels moved by 0.3% of the gap on average, the relaxation energies by 1.5% of their mean and the barriers by 5% of theirs. In narrower gaps those were 1.3%, 7% and 27%, the last mostly in a few cases. Cross-sections typically moved under twofold, but at worst by over 10⁵ (in Ge). By the later, fuller set of those repeats, about one in nine distances between the minima, and one in seven Huang–Rhys factors, moved by 10% or more. Searching 26 crossings in all coordinates changed their barriers by about 20% of their mean, and lowered 5 by over 0.1 eV. In a small cell, VASP's HSE06 repeated 172 sums of the two relaxation energies to 0.3% of their mean in the wider gaps, and to 0.5% in the narrower. In one more it ended in another electronic state, and was 55% higher. A barrier that rests on an extended curve is rough. Searching 61 defects again, with three times the random moves, found a lower state at 7 of their 183 stable charges (4%).", "definitions": "Q is the mass-weighted distance along the straight line from the higher charge's minimum (x = 0) to the lower's (x = 1). A charge's relaxation energy is its energy at the other's structure above its own minimum. Its phonon energy is from the cell's curvature along Q about that minimum, and its Huang–Rhys factor counts the phonons in its relaxation. A barrier on the curves is the least classical energy at which the two states meet, with the carrier at its band's edge. Tunnelling or a crossing off the line can make a real activation energy far lower, and a repulsive centre's field adds to it. Marcus's is (released − λ)²/4λ, for the mean relaxation energy λ, where the two are within twofold. A capture is inverted if it releases more than the final charge's relaxation energy. Light's energies are vertical ones, between the level and that band's edge. They're given where they lie in the gap and both charges keep the carrier on the defect, and don't show that it glows. A width is at half height, for a Gaussian. It takes one vibration along the line for all those in the cell, and so is narrower than they would give wherever soft and stiff ones both take part. A cross-section is for direct capture by many phonons alone, into one final structure, and is the coefficient over √(3kT/m), with the density-of-states mass. It leaves out capture through excited or hydrogen-like states, other vibrations, Auger capture and light, so a real one can be far larger. The carrier is taken to be in its band, though many oxides trap holes by themselves. A host's atom between the sites, with an empty site beside it, has sometimes just swung aside by about 1 Å, with its bonds whole. A small v is a vacancy.", "notes_with_values_in_HSE06_unless_they_name_another_method": ["Some of these results are doubtful; see the notes after them."], "band_gap_eV": {"HSE06": 7.82, "DD-r²SCAN": 10.58, "HISS": 8.97, "r²SCAN": 6.61}, "level_above_valence_band_eV": {"HSE06": 4.87, "DD-r²SCAN": 6.64, "HISS": 5.63, "r²SCAN": 3.99}, "distance_between_the_minima_u½Å": {"HSE06": 2.92, "DD-r²SCAN": 3.67, "HISS": 3.46, "r²SCAN": 2.73}, "longest_move_of_an_atom_Å": {"HSE06": 0.24, "DD-r²SCAN": 0.33, "HISS": 0.31, "r²SCAN": 0.22}, "part_of_each_relaxation_energy_from_ions_beyond_the_cell_eV": 0.33, "states": [{"charge": -1, "net_spin_μB": 1, "structure_in_HSE06": "One Si lies between the sites, with 4 O at 1.57 to 1.62 Å. One S lies 0.67 Å from a 2-fold site of O, with 1 Si at 2.07 Å. One O lies between the sites, with 2 Si at 1.57 to 1.76 Å. A 4-fold site of Si is empty, 1.32 Å from the Si, 1.79 Å from the S and 2.87 Å from the O.", "relaxation_energy_eV": {"HSE06": 1.09, "DD-r²SCAN": 1.14, "HISS": 1.13, "r²SCAN": 1.05}, "phonon_energy_meV": {"HSE06": 28, "DD-r²SCAN": 24, "HISS": 25, "r²SCAN": 29}, "Huang_Rhys_factor": {"HSE06": 30.0, "DD-r²SCAN": 37.0, "HISS": 35.0, "r²SCAN": 27.0}}, {"charge": -2, "net_spin_μB": 0, "structure_in_HSE06": "One Si lies between the sites, with 4 O at 1.58 to 1.62 Å. One S lies 0.69 Å from a 2-fold site of O, with 1 Si at 1.97 Å. One O lies between the sites, with 2 Si at 1.58 to 1.74 Å. A 4-fold site of Si is empty, 1.28 Å from the Si, 1.87 Å from the S and 2.86 Å from the O.", "relaxation_energy_eV": {"HSE06": 1.11, "DD-r²SCAN": 1.14, "HISS": 1.14, "r²SCAN": 1.09}, "phonon_energy_meV": {"HSE06": 28, "DD-r²SCAN": 23, "HISS": 24, "r²SCAN": 29}, "Huang_Rhys_factor": {"HSE06": 31.0, "DD-r²SCAN": 38.0, "HISS": 36.0, "r²SCAN": 29.0}}], "electron_capture": {"reaction": "S_O–O_i(-1) + e⁻ → S_O–O_i(-2)", "centre": "repulsive", "energy_released_eV": {"HSE06": 2.96, "DD-r²SCAN": 3.94, "HISS": 3.34, "r²SCAN": 2.61}, "Marcus's_barrier_eV": {"HSE06": 0.79, "DD-r²SCAN": 1.72, "HISS": 1.07, "r²SCAN": 0.56}, "emitted_light_eV": {"HSE06": 1.85, "DD-r²SCAN": 2.8, "HISS": 2.2, "r²SCAN": 1.53}, "its_width_at_0_K_eV": {"HSE06": 0.59, "DD-r²SCAN": 0.57, "HISS": 0.58, "r²SCAN": 0.59}, "absorbed_light_that_frees_the_carrier_eV": {"HSE06": 4.04, "DD-r²SCAN": 5.08, "HISS": 4.48, "r²SCAN": 3.66}, "doubts_on_the_cross_section": "A point charge overstates the repulsion of so heavy or weakly screened a carrier.", "direct_multiphonon_cross_section_at_300_K_cm²": {"HSE06": "under 1e-24", "DD-r²SCAN": "under 1e-24", "HISS": "under 1e-24", "r²SCAN": 1.8e-24}, "in_HSE06": {"coupling_eV_per_u½Å": 0.0089, "coupling_taken_at": "S_O–O_i(-2)", "Sommerfeld_factor_at_300_K": 3.5e-05}}, "hole_capture": {"reaction": "S_O–O_i(-2) + h⁺ → S_O–O_i(-1)", "centre": "attractive", "energy_released_eV": {"HSE06": 4.87, "DD-r²SCAN": 6.64, "HISS": 5.63, "r²SCAN": 3.99}, "barrier_rests_on_an_extended_curve_in": "HSE06, DD-r²SCAN, HISS and r²SCAN", "barrier_on_the_curves_eV": {"HSE06": "over 2.5", "DD-r²SCAN": "over 2.5", "HISS": "over 2.5", "r²SCAN": "over 2.5"}, "Marcus's_barrier_eV": {"HSE06": "over 2.5", "DD-r²SCAN": "over 2.5", "HISS": "over 2.5", "r²SCAN": 2.01}, "emitted_light_eV": {"HSE06": 3.78, "DD-r²SCAN": 5.5, "HISS": 4.5, "r²SCAN": 2.95}, "its_width_at_0_K_eV": {"HSE06": 0.58, "DD-r²SCAN": 0.57, "HISS": 0.57, "r²SCAN": 0.58}, "absorbed_light_that_frees_the_carrier_eV": {"HSE06": 5.97, "DD-r²SCAN": 7.78, "HISS": 6.77, "r²SCAN": 5.08}, "doubts_on_the_cross_section": "In HSE06 the capture releases over three times its relaxation energy, where one vibration gives far too little, and other routes usually take over. An attractive centre often captures much faster through its hydrogen-like states.", "direct_multiphonon_cross_section_at_300_K_cm²": {"HSE06": "under 1e-24", "DD-r²SCAN": "under 1e-24", "HISS": "under 1e-24", "r²SCAN": "under 1e-24"}, "in_HSE06": {"coupling_eV_per_u½Å": 0.0064, "coupling_taken_at": "S_O–O_i(-1)", "Sommerfeld_factor_at_300_K": 130.0}}, "agreement_between_methods": {"the_level_lies": {"in the gap's upper half": "HSE06, DD-r²SCAN, HISS and r²SCAN"}, "the_lower_barrier_on_the_curves_is": {"the electron's": "HSE06, DD-r²SCAN, HISS and r²SCAN"}, "the_electron's_capture_is": {"inverted": "HSE06, DD-r²SCAN, HISS and r²SCAN"}, "the_hole's_capture_is": {"inverted": "HSE06, DD-r²SCAN, HISS and r²SCAN"}, "range_of_λ_among_the_hybrids_as_percent_of_its_mean": 4}, "atoms_in_HSE06": {"orbital_that_takes_the_carrier": "By Löwdin's projections at x = 0.5 and one k-point, which can make like atoms differ, it has 83% on S1 (mostly p), and 0% on the half of the atoms that is furthest from the defect.", "bonds_and_near_distances_that_change_most_Å_from_-1_to_-2": ["Si3–S1 2.072 → 1.973", "Si3–O7 1.615 → 1.656", "Si3–O8 1.611 → 1.651", "O6–Si3 1.620 → 1.659", "Si4–O2 1.596 → 1.570", "Si1–O2 1.617 → 1.594"], "columns": "atom | place at x = 0, in Å from the defect's middle | move to x = 1, in Å | moments at x = 0 and 1, in μB | Bader charges likewise", "nearest_atoms": ["S1 | 1.93 -1.07 -0.88 | 0.12 0.01 0.08 | 0.78 0.00 | -0.72 -1.42", "O1 | -1.77 0.94 1.04 | -0.13 -0.17 -0.11 | 0.00 0.00 | -1.67 -1.68", "Si1 | -0.63 0.30 0.19 | 0.01 -0.06 0.00 | 0.01 0.00 | 3.34 3.35", "O2 | 0.80 0.92 0.63 | -0.16 0.10 0.15 | 0.05 0.00 | -1.66 -1.69", "O3 | -0.59 -1.29 0.49 | 0.03 -0.05 0.02 | 0.00 0.00 | -1.68 -1.68", "O4 | -0.77 0.49 -1.42 | 0.03 -0.06 -0.01 | 0.00 0.00 | -1.67 -1.68", "Si2 | -3.21 1.88 1.42 | 0.00 -0.05 -0.04 | 0.00 0.00 | 3.36 3.36", "Si3 | 3.05 0.04 -2.22 | -0.03 -0.06 0.05 | 0.05 0.00 | 3.22 3.18", "O5 | 1.90 -3.91 -1.40 | 0.00 -0.14 -0.02 | 0.03 0.00 | -1.68 -1.69", "O6 | 3.14 -0.91 -3.53 | 0.02 0.10 -0.08 | 0.03 0.00 | -1.67 -1.69", "O7 | 4.51 0.34 -1.59 | 0.07 -0.03 -0.10 | 0.00 0.00 | -1.68 -1.69", "Si4 | 1.55 2.06 1.45 | -0.03 0.04 0.03 | 0.01 0.00 | 3.35 3.35", "O8 | 2.38 1.43 -2.66 | 0.04 0.00 0.00 | 0.01 0.00 | -1.67 -1.68"]}, "curves_in_HSE06": {"columns": "x | Q in u½Å | the cell's energy in eV above its own minimum, of S_O–O_i(-1) | of S_O–O_i(-2). Brackets mark a point that the curve leaves out, as one charge's electrons are changing their state there or before it, and a dash one that wasn't obtained.", "points": ["-1.71 | -4.99 | 2.613 | 5.920", "-1.28 | -3.73 | 1.413 | 4.137", "-0.85 | -2.50 | 0.612 | 2.711", "-0.43 | -1.24 | 0.147 | 1.586", "0.00 | 0.00 | 0.000 | 0.775", "0.25 | 0.73 | 0.049 | 0.435", "0.50 | 1.46 | 0.193 | 0.193", "0.75 | 2.19 | 0.429 | 0.048", "1.00 | 2.92 | 0.755 | 0.000", "1.43 | 4.17 | 1.513 | 0.142", "1.87 | 5.47 | (2.544) | 0.608", "2.31 | 6.77 | – | 1.411", "2.77 | 8.09 | – | 2.612"]}, "host_crystal": {"primitive_cell_Å": ["4.9192 0.0000 0.0000", "-2.4596 4.2602 0.0000", "0.0000 0.0000 5.4160"], "supercell_matrix": [[-2, 1, 0], [-2, -3, 0], [2, 1, 2]], "nearest_image_Å": 13, "means_over_directions_in_r²SCAN": {"optical_permittivity": 2.4, "static_permittivity": 4.5, "mean_longitudinal_optical_phonon_meV": 124}, "masses_of_one_band_and_valley_in_HSE06": {"electron": {"density_of_states": 0.49, "harmonic_mean": 0.49}, "hole": {"density_of_states": 4.2, "harmonic_mean": 3.0}}}, "notes_on_the_results": {"notes_with_values_in_HSE06_unless_they_name_another_method": ["This S_O–O_i(-1) lies 0.12 eV above the lowest that was found at that charge, and so is metastable. The level between the two charges' lowest states is at 4.98 eV from the valence band's edge.", "S_O–O_i(-1) is never the lowest charge (a negative U), by at least 0.26 eV: 0 and -2 are equal at 5.24 eV from the valence band's edge.", "In DD-r²SCAN and HISS the charge correction of S_O–O_i(-2) is large or fits poorly, so the level is less sure.", "A level that involves a strongly relaxed state can depend on the cell. "]}, "run_times": ["HSE06 relaxation and search for lower electronic states in our DFT code, 4 runs (145 atoms): 18 to 33 s each on one H100.", "HSE06 in our DFT code: both charges' relaxations, the points of both curves, and the searches for lower electronic states (145 atoms): 172 s on one H100.", "HSE06 relaxation of the perfect supercell, and band edges in the primitive cell, in our DFT code (144 atoms): 15 s on one H200.", "HSE06 electron–phonon couplings with the band edges in our DFT code (145 atoms): 111 s on one H100.", "DD-r²SCAN in our DFT code: both charges' relaxations, the points of both curves, and the searches for lower electronic states (145 atoms): 209 s on one H100.", "DD-r²SCAN relaxation of the perfect supercell, and band edges in the primitive cell, in our DFT code (144 atoms): 14 s on one H200.", "HISS in our DFT code: both charges' relaxations, the points of both curves, and the searches for lower electronic states (145 atoms): 260 s on one H100.", "HISS relaxation of the perfect supercell, and band edges in the primitive cell, in our DFT code (144 atoms): 24 s on one H200.", "r²SCAN in our DFT code: both charges' relaxations, the points of both curves, and the searches for lower electronic states (145 atoms): 657 s on 32 vCPUs (AMD EPYC 9755).", "r²SCAN relaxation of the perfect supercell, and band edges in the primitive cell, in our DFT code (144 atoms): 10 s on 32 vCPUs (AMD EPYC)."]}